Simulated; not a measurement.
{"formula": "PdTiTeO6", "space_group": "P-31c", "property": "lattice thermal conductivity", "of": {"temperature_K": 600}, "method": {"name": "the phonons' Boltzmann equation with three-phonon, four-phonon and isotope scattering but none by spins, and wave-like tunnelling between branches, on forces from r²SCAN", "program": "The DFT code, phono3py 4.13 and FourPhonon 1.3, with our own scripts for the force constants", "known_error": "In our test of r²SCAN near 300 K on 44 crystals that are bonded in three dimensions, it lay typically 13% above single crystals' measured values and 50% above polycrystals', and one in ten was off by a factor of 2. None of those was a metal or a magnet, or held hydrogen."}, "notes": ["The crystal is taken as perfectly ordered, and any mixing of its elements on one kind of site, as in a solid solution, would usually lower the conductivity, and greatly if their masses differ widely.", "The conductivity is a mean over directions, for the perfect lattice as it is at 0 K, whether or not that survives to this temperature.", "The force constants were fitted to the forces in 78 randomly displaced supercells, with Born charges found by perturbation theory with PBEsol+U, on the crystal as relaxed in that, with a U of 3.5 eV on Pd.", "The forces are those of the antiferromagnetic state that was calculated, at 0 K. Heat that the spins carry is left out, and so is their scattering of phonons. That scattering would lower the lattice's part, above all where the spins are disordered. In our test at 300 K, MnF₂, MnO and MnTe, and NiO and Fe₂O₃ with a U, came out at 0.7 to 1.4 times their measured conductivities, but Cr₂O₃ at 3.4 times.", "The strongest bonds set the cubic forces' share, which says little of a loosely held atom.", "The carriers' medians are weighted by the heat that each mode carries, and that of the free path needn't be the product of the other two. These medians follow whichever modes still carry the heat, so more scattering can raise them.", "Branches are counted from the lowest at each wavevector.", "The phonons' mesh has 405 wavevectors, and a listed mode's share of the heat is that of all its equivalent wavevectors together. The modes nearest Γ also stand for the longer waves that the mesh misses, so their shares, and those of the lowest frequencies, depend on the mesh.", "Tunnelling between branches is in the conductivity, and is left out of the shares of the heat and of the medians.", "The heat capacity and the diffusivity too are the vibrations' alone.", "Wavevectors q are in the reciprocal axes of the conventional cell.", "The values leave out spin–orbit coupling.", "The remaining notes are on the crystal's structure and ground state.", "A non-collinear magnetic order, of which none was calculated, may be lower.", "r²SCAN can choose the wrong magnetic order, or give one to a crystal that really has none."], "caution": "The crystal's structure or ground state is in some doubt; see the notes after the results.", "values": {"conductivity_W_per_m_K": 4.3, "conductivity_by_axis_W_per_m_K": {"a": 4.6, "b": 4.6, "c": 3.7}, "isotopically_pure_conductivity_W_per_m_K": 4.3, "conductivity_in_100_nm_grains_W_per_m_K": 3.3, "conductivity_by_axis_within_one_100_nm_grain_W_per_m_K": {"a": 3.5, "b": 3.5, "c": 2.8}, "frequency_below_which_heat_is_carried_in_100_nm_grains_cm-1": {"50%": 75, "90%": 225}, "percent_of_heat_by_the_lowest_three_branches_in_100_nm_grains": 64, "lattice_thermal_diffusivity_mm2_per_s": 1.3, "isochoric_heat_capacity_MJ_per_m3_K": 3.24, "heat_carriers": {"median_free_path_nm": 23, "median_speed_km_per_s": 2.9, "median_lifetime_ps": 7.2, "percent_of_heat_capacity_that_carries_half_the_heat": 0.76}, "frequency_below_which_heat_is_carried_cm-1": {"50%": 65, "90%": 176}, "percent_of_heat_by_frequency_cm-1": {"0 to 50": 25, "50 to 100": 53, "100 to 150": 10, "150 to 200": 5, "200 to 250": 2, "250 to 300": 1, "over 300": 5}, "percent_of_heat_by_branch": {"1": 26, "2": 22, "3": 24, "4": 6, "5": 6, "6": 1, "7 to 54": 16}, "modes_that_carry_the_most_heat": [{"branch": 3, "at": "q = (1/9, 0, 0)", "equivalent_wavevectors": 6, "frequency_cm-1": 57, "speed_km_per_s": 6.7, "lifetime_ps": 16, "percent_of_heat": 9.7}, {"branch": 3, "at": "q = (1/9, 0, 1/5)", "equivalent_wavevectors": 12, "frequency_cm-1": 66, "speed_km_per_s": 6.0, "lifetime_ps": 7.3, "percent_of_heat": 6.1}, {"branch": 1, "at": "q = (1/9, 0, 1/5)", "equivalent_wavevectors": 12, "frequency_cm-1": 35, "speed_km_per_s": 3.2, "lifetime_ps": 25, "percent_of_heat": 6.0}, {"branch": 2, "at": "q = (1/9, 0, 1/5)", "equivalent_wavevectors": 12, "frequency_cm-1": 36, "speed_km_per_s": 3.3, "lifetime_ps": 17, "percent_of_heat": 4.4}, {"branch": 3, "at": "q = (0, 0, 1/5)", "equivalent_wavevectors": 2, "frequency_cm-1": 36, "speed_km_per_s": 4.9, "lifetime_ps": 34, "percent_of_heat": 3.6}, {"branch": 1, "at": "q = (1/9, 0, 0)", "equivalent_wavevectors": 6, "frequency_cm-1": 24, "speed_km_per_s": 2.8, "lifetime_ps": 25, "percent_of_heat": 2.8}, {"branch": 2, "at": "q = (1/9, 0, 0)", "equivalent_wavevectors": 6, "frequency_cm-1": 30, "speed_km_per_s": 3.5, "lifetime_ps": 14, "percent_of_heat": 2.5}, {"branch": 1, "at": "q = (1/9, 0, 2/5)", "equivalent_wavevectors": 12, "frequency_cm-1": 51, "speed_km_per_s": 2.9, "lifetime_ps": 12, "percent_of_heat": 1.9}], "heat_capacity_weighted_anharmonic_linewidth_percent_of_frequency": 3.6, "cubic_forces_at_classical_thermal_displacements_percent_of_harmonic": 20, "four_phonon_percent_of_heat_carrying_phonons_scattering": 7, "tunnelling_percent_of_conductivity": 11}, "structure": {"cell": {"a": 5.151, "c": 9.204}, "sites": [["Pd", "2b", 0, 0, 0], ["Ti", "2c", "1/3", "2/3", 0.25], ["Te", "2d", "2/3", "1/3", 0.25], ["O", "12i", 0.0053, 0.3672, 0.6363]], "relaxed_in": "r²SCAN", "starting_structure": "a calculated one from the Alexandria database"}, "ground_state": {"method": "r²SCAN", "program": "dft", "energy_above_hull_meV_per_atom": 58, "magnetic_order": "antiferromagnetic"}, "notes_on_the_results": {"notes": ["The conductivity would be 7% higher without four-phonon scattering, and 1% higher in the relaxation-time approximation.", "Our own correction for the longest sound waves, which phono3py's mesh samples poorly, gives 13% of the conductivity.", "The grains' walls are taken to scatter every phonon. The conductivity in grains includes 0.47 W/(m K) of tunnelling, which was calculated again with the walls' scattering added to the modes' widths. The values by axis within one grain include tunnelling.", "Tunnelling isn't calculated again for the mean values without four-phonon scattering and with one isotope of each element, but is held at 0.47 W/(m K).", "By the fitted force constants, the lowest optical mode at Γ is 91 cm⁻¹, moving the atoms mostly perpendicular to c, with 50% of its kinetic energy on Te, 31% on O and 19% on Ti; and the lowest mode of the waves that double the cell, at A, is 55 cm⁻¹, moving the atoms mostly perpendicular to c, with 36% of its kinetic energy on Te, 26% on O, 24% on Pd and 13% on Ti. A mode can be low because its atoms are heavy, so these shares needn't show which atom is held most loosely.", "A separate calculation of its harmonic spectrum, by frozen waves, found no imaginary mode at its own wavevectors.", "The remaining notes are on the crystal's structure and ground state.", "Without a U, the gap in r²SCAN of a compound with moments on an open d shell can be several times too narrow."]}, "run_times": {"this_property": ["Drawing of randomly displaced supercells: 3 s on 4 vCPUs (AMD EPYC).", "r²SCAN single point, 82 runs (spin-polarised): from 10 s (54 atoms, 2×2×2 k-mesh) to 2.8 min (90 atoms, 18 k-points) on 16 vCPUs, summing to 53 min.", "PBEsol+U single point (18 atoms, 48 k-points, spin-polarised): 10 s on 4 vCPUs (Intel Xeon).", "PBEsol+U single point (18 atoms, 196 k-points, spin-polarised): 22 s on 16 vCPUs (Intel Xeon).", "PBEsol+U relaxation (18 atoms, 48 k-points, spin-polarised, 6 steps): 16 s on 16 vCPUs (Intel Xeon).", "PBEsol+U single point with band energies, 2 runs (18 atoms, 196 k-points, spin-polarised): 16 s (bands at 74 k-points) and 20 s (bands at 53 k-points) on 16 vCPUs (Intel Xeon).", "PBEsol+U DFPT permittivity and Born charges with their ground state (18 atoms, 75 k-points, further k-points of its own for the field's response, spin-polarised): 38 s on 16 vCPUs (Intel Xeon).", "phono3py and FourPhonon, phonon Boltzmann transport with three-phonon scattering and randomly sampled four-phonon processes, after a fit of force constants to given forces (18 atoms, 405 three-phonon q-points): 3.9 min on 16 vCPUs (Intel Xeon).", "Together these used 16 vCPU-hours."]}}